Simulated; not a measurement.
{"formula": "BaPdAuAl2", "space_group": "P4/nmm", "property": "orbital make-up of the electronic states", "method": {"name": "r²SCAN, with Löwdin's projections of the states", "program": "our DFT code", "known_error": "In our tests on 61 crystals, our DFT code and VASP agreed within 0.05 eV on a centre and 1 point on a share nine times in ten, but another choice of orbitals often changes a share by 10 to 60% of itself, and typically moves a centre by 0.1 eV, or by 0.3 for an early metal's d and 0.7 for a metal's p."}, "notes": ["Our DFT code projects the states on free atoms' orbitals, made orthogonal by Löwdin's method, and our own script averages over energy, so counts and shares are approximate.", "A shell's centre is the mean energy of the middle 80% of its filled states, over all its element's atoms, and its marks are the means around their 10% and 90% points. Its count includes its share of the bonds, so a formally empty shell has one too.", "Energies are from the Fermi level, and states are counted down to −12 eV, or −17 for Ba 5p and Al 3p. A shell may have gaps between its marks, so its centre is a mean and needn't be a level. Weight in a distant band can pull a mark far out, and the centre too.", "Densities of states are of both spins, and are converged to about 5%, except beside narrow peaks and in dips. Those at the Fermi level are averaged over about 0.1 eV, so beside a steep edge they take in its tail.", "The rest of the states lies in shells that aren't named, such as most elements' outer s, or in no orbital, as between the atoms. Most metals' empty p shells aren't projected on, so their neighbours' counts and shares take in part of that weight.", "The empty d shell of Ba is projected on for the shares, and not for the counts.", "The d shell of Ba is wide enough to take in part of the neighbours' states, so its weight at the Fermi level can be too high.", "These states are calculated without spin–orbit coupling, which would split Au 5d and Ba 5p."], "structure": {"origin_choice": 2, "cell": {"a": 4.579, "c": 10.524}, "sites": [["Ba", "2c", 0.25, 0.25, 0.2432], ["Pd", "2a", 0.75, 0.25, 0], ["Au", "2c", 0.25, 0.25, 0.6285], ["Al", "2b", 0.75, 0.25, 0.5], ["Al", "2c", 0.25, 0.25, 0.8945]], "relaxed_in": "r²SCAN", "starting_structure": "a calculated one from the Open Quantum Materials Database"}, "values": {"filled_shells": {"Ba 5p": {"electrons_per_atom": 5.9, "centre_eV": -13.36, "lower_mark_eV": -13.5, "upper_mark_eV": -12.1}, "Pd 4d": {"electrons_per_atom": 9.4, "centre_eV": -3.46, "lower_mark_eV": -4.7, "upper_mark_eV": -2.4}, "Au 5d": {"electrons_per_atom": 9.6, "centre_eV": -5.13, "lower_mark_eV": -6.0, "upper_mark_eV": -4.3}, "Al 3p": {"electrons_per_atom": 2.3, "centre_eV": -2.75, "lower_mark_eV": -7.1, "upper_mark_eV": -0.3}}, "states_at_the_fermi_level_per_eV_per_atom": 0.45, "mean_states_per_eV_per_atom_in_ranges_from_the_fermi_level": {"−1.5 to 0 eV": 0.44, "−0.3 to 0 eV": 0.52, "0 to 0.3 eV": 0.45, "0 to 1.5 eV": 0.46}, "shares_at_the_fermi_level_percent": {"Al 3p": 49, "Ba 5d": 23, "Pd 4d": 8, "Au 5d": 4, "the rest": 17}, "states_at_the_fermi_level_per_eV_per_atom_of_its_element": {"Ba 5d": 0.51, "Pd 4d": 0.18, "Au 5d": 0.081, "Al 3p": 0.54}}, "ground_state": {"method": "r²SCAN", "program": "our DFT code", "energy_above_hull_meV_per_atom": 102, "magnetic_order": "none"}, "notes_on_the_results": {"notes": ["Within 1.5 eV of the Fermi level the density of states, per eV and atom and averaged over about 0.1 eV, is highest (0.61) at −0.45 eV. Within 1.5 eV of the Fermi level it is lowest (0.24) at the lower end of that range."]}, "run_times": {"this_property": ["Our DFT code, r²SCAN single point with density of states, 2 runs (10 atoms, 256 k-points, 1,372-point k-mesh for the density of states): 14 s each on 16 vCPUs (AMD EPYC).", "Of these, the runs added for the analysis of the shells (methods run: r²SCAN) used 3.7 vCPU-minutes.", "Of these, the runs added for the analysis of the Fermi level (methods run: r²SCAN) used 3.7 vCPU-minutes.", "A calculation may also rest on runs that weren't added for it."]}}